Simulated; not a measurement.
{"material": "amorphous Al₈₉Si₁₁ oxynitride with 45% N", "family": "amorphous high-κ oxides", "design": {"base": "Al", "second": "Si", "second_percent": 11, "third": null, "third_percent": 0, "fourth": null, "fourth_percent": 0, "nitrogen": 45}, "nominal_atomic_percent": {"Al": 39.22, "N": 25.17, "O": 30.76, "Si": 4.85}, "method": "One cell of this glass, which learned potentials quenched from the melt and DFT then relaxed. One cell's values scatter about the glass's. Springs kept the hot anions from pairing. So fast a quench leaves more disorder than a real glass has, and the composition may really crystallise or unmix. VASP then calculated the cells in r²SCAN+rVV10 at one k-point, without spin. A cell counts as relaxed if no force is over 0.15 eV/Å. A learned potential proposes how the ions follow a strain or a field, and directions in which it slides are pinned. That can leave one cell's modulus a fifth too high. The moduli are Voigt's averages, an upper bound. Neighbours are counted within 1.32 times the cation's usual distance to its three nearest anions, and their means are over the cations. The mean bond length averages each kind of bond's median. The formation energy is from the elements' crystals and molecules, whose runs had their own cutoff and k-meshes, with no correction. The electrons' responses are plain r²SCAN's. The spectrum is of independent electrons on a finer mesh, with the empty bands raised by HSE06's shift. Tauc's line is fitted where α is 30,000 to 200,000 per cm, and no gap is given where it ends well below the cells' lowest transitions. The index is at 633 nm, from ε∞ in a finite field, with that spectrum's dispersion.", "check_against_measurements": {"summary": "Against measurements on dense films and bulk glasses of oxides and oxynitrides, this method's mean error, and its root-mean-square error in a change, were: density 1% low and 5% (45 cases); Young's modulus 18% low and 21% (29 cases); index 1% high and 3% (34 cases); dielectric constant κ 3% low and 37% (76 cases); Tauc gap 13% low and 23% (31 cases, and 1 with no value). Over amorphous materials of all sorts, they were 1% high and 2% for 50 bond lengths, and 1% high and 13% for 53 coordination numbers. No formation energy or thermal conductivity was compared.", "properties": {"density": {"bar": "met", "least_change_taken_as_resolved": "12%"}, "Young's modulus": {"bar": "missed, with an error in a change of 21% (23% among films), against a bar of 11% and 64% for predicting no change", "least_change_taken_as_resolved": "26%"}, "refractive index": {"bar": "missed, with an error in a change of 4.1% among films, against a bar of 3.5% and 19% for predicting no change", "least_change_taken_as_resolved": "7%"}, "dielectric constant κ": {"bar": "missed, with an error in a change of 37% (45% among films), against a bar of 15% and 90% for predicting no change", "least_change_taken_as_resolved": "57%"}, "Tauc gap": {"bar": "missed, with an error in a change of 23%, against a bar of 9% and 39% for predicting no change", "least_change_taken_as_resolved": "26%"}, "mean bond length": {"bar": "missed, with an error in a change of 2.7% among films, against a bar of 2% and 22% for predicting no change", "least_change_taken_as_resolved": "4%"}, "mean coordination number": {"bar": "missed, with an error in a change of 13% (15% among films), against a bar of 10% and 69% for predicting no change", "least_change_taken_as_resolved": "17%"}}}, "atoms_in_the_cell": {"Al": 39, "N": 25, "O": 31, "Si": 5}, "density_g_per_cm3": 3.209, "youngs_modulus_gpa": 187.937, "mean_coordination": 4.295, "mean_bond_length_angstrom": 1.839, "formation_energy_ev_per_atom": -2.267, "bulk_modulus_gpa": 138.613, "shear_modulus_gpa": 73.757, "failures": [], "structure_from_the_learned_potential": {"cubic_cell_side_angstrom": 10.186, "positions_angstrom": {"Al": [[10.081, 6.942, 8.867], [7.291, 0.969, 2.439], [0.65, 9.904, 7.273], [7.729, 9.86, 5.635], [7.179, 8.646, 8.155], [7.743, 1.195, 8.311], [5.196, 1.797, 10.185], [3.005, 0.539, 4.756], [2.355, 8.133, 3.549], [0.591, 4.894, 6.801], [4.627, 9.271, 6.464], [0.09, 10.037, 4.54], [6.4, 8.946, 0.574], [4.25, 7.467, 8.906], [9.998, 6.682, 1.667], [4.769, 2.366, 4.068], [9.15, 9.346, 0.296], [9.359, 7.499, 6.347], [0.041, 1.977, 10.173], [8.079, 8.466, 3.257], [2.304, 10.172, 9.78], [4.141, 4.682, 0.383], [1.962, 2.437, 7.809], [0.409, 0.259, 1.965], [2.678, 7.206, 0.894], [5.739, 6.476, 2.177], [8.377, 4.066, 8.307], [1.589, 5.093, 2.613], [4.224, 0.147, 1.835], [1.129, 4.663, 10.128], [2.464, 2.461, 1.855], [4.225, 5.388, 4.464], [6.869, 6.197, 8.685], [8.238, 4.431, 1.032], [9.547, 2.102, 6.042], [1.664, 3.457, 4.698], [6.87, 4.018, 5.984], [5.237, 8.684, 3.586], [6.739, 3.727, 2.98]], "N": [[3.597, 3.191, 7.615], [6.406, 9.445, 6.767], [1.538, 6.968, 2.319], [0.608, 2.07, 1.812], [3.621, 8.054, 7.324], [9.508, 1.54, 4.268], [9.088, 0.545, 7.025], [8.37, 7.307, 7.947], [8.816, 9.818, 2.087], [9.709, 5.836, 5.718], [4.344, 5.579, 8.9], [2.771, 2.262, 3.895], [3.278, 1.173, 0.663], [6.562, 8.061, 2.156], [8.194, 2.828, 2.019], [0.935, 3.116, 6.393], [6.013, 7.804, 9.336], [0.139, 4.142, 3.66], [9.044, 8.728, 4.955], [0.723, 8.008, 7.448], [5.907, 1.711, 8.434], [0.502, 0.083, 0.079], [5.932, 0.455, 1.121], [9.961, 4.978, 1.102], [2.499, 4.212, 1.219]], "O": [[5.014, 6.812, 3.81], [1.571, 6.395, 9.769], [7.657, 4.548, 4.437], [5.061, 4.101, 3.601], [4.438, 0.648, 3.492], [8.246, 3.085, 6.739], [2.536, 4.967, 4.184], [1.18, 3.022, 9.301], [8.937, 6.634, 3.155], [6.434, 2.078, 3.536], [7.804, 9.828, 9.436], [1.352, 9.674, 3.259], [9.46, 7.638, 0.274], [6.823, 9.686, 4.032], [9.992, 5.063, 8.394], [1.913, 0.674, 8.159], [1.426, 0.116, 5.687], [2.243, 5.669, 7.055], [8.732, 2.43, 9.248], [3.715, 8.678, 2.358], [5.605, 2.739, 5.824], [7.631, 4.938, 9.678], [6.888, 5.179, 1.963], [4.262, 6.297, 1.197], [3.126, 8.554, 9.971], [5.218, 3.364, 0.722], [1.944, 7.472, 5.112], [6.99, 4.998, 7.392], [4.661, 5.241, 6.132], [4.052, 0.843, 6.352], [3.907, 9.022, 4.832]], "Si": [[4.85, 2.097, 7.165], [9.166, 5.341, 4.252], [9.642, 2.681, 2.947], [3.801, 4.894, 7.467], [2.207, 7.421, 6.698]]}}, "structure_relaxed_by_dft": {"cubic_cell_side_angstrom": 10.18, "positions_angstrom": {"Al": [[10.077, 6.936, 8.878], [7.284, 0.97, 2.42], [0.653, 9.897, 7.267], [7.716, 9.847, 5.623], [7.171, 8.638, 8.144], [7.743, 1.2, 8.297], [5.19, 1.797, 10.169], [2.993, 0.536, 4.74], [2.366, 8.133, 3.565], [0.585, 4.891, 6.808], [4.618, 9.258, 6.443], [0.088, 10.026, 4.54], [6.397, 8.944, 0.554], [4.244, 7.455, 8.898], [9.993, 6.684, 1.672], [4.766, 2.352, 4.064], [9.144, 9.348, 0.291], [9.348, 7.496, 6.349], [0.056, 1.985, 10.165], [8.067, 8.466, 3.246], [2.305, 10.171, 9.767], [4.14, 4.683, 0.385], [1.959, 2.44, 7.803], [0.411, 0.257, 1.958], [2.691, 7.218, 0.917], [5.742, 6.469, 2.178], [8.368, 4.064, 8.308], [1.578, 5.094, 2.612], [4.218, 0.142, 1.811], [1.139, 4.673, 10.123], [2.468, 2.462, 1.86], [4.225, 5.386, 4.458], [6.883, 6.203, 8.676], [8.237, 4.431, 1.038], [9.535, 2.097, 6.043], [1.667, 3.46, 4.699], [6.866, 4.012, 5.989], [5.235, 8.692, 3.569], [6.737, 3.718, 2.987]], "N": [[3.596, 3.184, 7.594], [6.397, 9.432, 6.753], [1.538, 6.971, 2.332], [0.609, 2.068, 1.809], [3.626, 8.035, 7.311], [9.505, 1.54, 4.272], [9.083, 0.533, 7.021], [8.372, 7.308, 7.952], [8.803, 9.83, 2.079], [9.698, 5.835, 5.726], [4.32, 5.57, 8.899], [2.77, 2.259, 3.893], [3.273, 1.186, 0.655], [6.559, 8.062, 2.142], [8.187, 2.826, 2.02], [0.927, 3.115, 6.39], [6.008, 7.793, 9.325], [0.141, 4.136, 3.662], [9.033, 8.716, 4.947], [0.725, 8.006, 7.45], [5.905, 1.699, 8.426], [0.503, 0.089, 0.073], [5.923, 0.453, 1.105], [9.962, 4.977, 1.112], [2.504, 4.216, 1.231]], "O": [[5.015, 6.815, 3.81], [1.567, 6.406, 9.776], [7.66, 4.532, 4.442], [5.059, 4.093, 3.602], [4.432, 0.633, 3.469], [8.229, 3.062, 6.754], [2.536, 4.965, 4.179], [1.19, 3.036, 9.295], [8.931, 6.631, 3.16], [6.429, 2.063, 3.528], [7.791, 9.818, 9.429], [1.35, 9.671, 3.257], [9.454, 7.643, 0.286], [6.81, 9.67, 4.03], [9.982, 5.062, 8.397], [1.913, 0.679, 8.15], [1.425, 0.113, 5.682], [2.237, 5.657, 7.053], [8.735, 2.43, 9.249], [3.702, 8.667, 2.335], [5.609, 2.729, 5.819], [7.626, 4.937, 9.678], [6.89, 5.174, 1.977], [4.266, 6.296, 1.202], [3.127, 8.558, 9.961], [5.214, 3.36, 0.715], [1.936, 7.461, 5.116], [6.987, 4.997, 7.389], [4.657, 5.231, 6.125], [4.047, 0.836, 6.336], [3.881, 9.01, 4.808]], "Si": [[4.848, 2.087, 7.157], [9.168, 5.338, 4.257], [9.633, 2.673, 2.947], [3.799, 4.889, 7.463], [2.203, 7.413, 6.7]]}}, "run_times": ["melt and quench on the learned potential PET-MAD-S 1.6 (with VASP's single points, to correct its pressure), 6 runs (100 to 102 atoms): 7,725 to 9,375 s each on 4 vCPUs (AMD EPYC).", "r²SCAN+rVV10 relaxation in VASP, 6 runs (100 to 102 atoms): 278 to 543 s each on 16 vCPUs (AMD EPYC).", "r²SCAN response to a field in VASP, 4 runs (100 to 102 atoms): 643 to 919 s each on 16 vCPUs (AMD EPYC).", "r²SCAN+rVV10 force constants in VASP, 4 runs (100 to 102 atoms): 353 to 918 s each on 16 vCPUs (AMD EPYC).", "r²SCAN+rVV10 elastic constants in VASP, 6 runs (100 to 102 atoms): 479 to 974 s each on 16 vCPUs (AMD EPYC, Intel Xeon).", "HSE06 levels in VASP, 4 runs (100 to 102 atoms): 74 to 108 s each on 16 vCPUs (AMD EPYC, Intel Xeon).", "r²SCAN optical spectrum in VASP, 4 runs (100 to 102 atoms): 295 to 446 s each on 16 vCPUs (AMD EPYC, Intel Xeon)."]}